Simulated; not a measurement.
{"formula": "Ca11GaP9", "space_group": "Iba2", "property": "spin–orbit splittings at the band edges", "method": {"name": "r²SCAN with spin–orbit coupling", "program": "dft", "known_error": "In our tests on 11 semiconductors with no atom heavier than tellurium, r²SCAN's split-off energies were typically 5% under the measured ones (in Carrier and Wei, arXiv:cond-mat/0403409), while its gaps are usually too narrow, and its spin splittings have had only one test against measurement (Sakano et al., arXiv:1205.3005)."}, "notes": ["The bands, and so the gap, were made self-consistent with spin–orbit coupling, with no atom moved.", "Coordinates of k are in the reciprocal axes of the conventional cell.", "The remaining notes are on the crystal's structure and ground state.", "The gap in r²SCAN is typically 20 to 30% too narrow, by our tests."], "structure": {"cell": {"a": 10.844, "b": 11.601, "c": 15.226}, "sites": [["Ca", "4a", 0, 0, 0], ["Ca", "8c", 0.0788, 0.2774, 0.0267], ["Ca", "8c", 0.0936, 0.2746, 0.3404], ["Ca", "8c", 0.1535, 0.1765, 0.6817], ["Ca", "8c", 0.1819, 0.4469, 0.5559], ["Ca", "8c", 0.185, 0.4461, 0.8138], ["Ga", "4a", 0, 0, 0.2846], ["P", "4b", 0, 0.5, 0.4331], ["P", "8c", 0.0301, 0.4073, 0.1862], ["P", "8c", 0.1288, 0.1131, 0.183], ["P", "8c", 0.1374, 0.1325, 0.8666], ["P", "8c", 0.1721, 0.1796, 0.5024]], "relaxed_in": "r²SCAN", "starting_structure": "a guess, made by putting other elements into another crystal's structure, and relaxing or resizing it with learned potentials"}, "values": {"r²SCAN_gap_without_the_coupling_eV": 1.76, "r²SCAN_gap_with_the_coupling_eV": 1.76, "valence_top_at": "Γ", "conduction_bottom_at": "near k = (0.33, 0.5, 0)", "valence_spin_splitting_meV": 0, "valence_spin_splitting_coefficient_α_eV_Å": "under 0.05", "conduction_spin_splitting_meV": 1, "conduction_spin_splitting_coefficient_α_eV_Å": "under 0.05"}, "ground_state": {"method": "r²SCAN", "program": "dft", "energy_above_hull_meV_per_atom": 0, "magnetic_order": "none"}, "notes_on_the_results": {"notes": ["Without the coupling, neither edge is a threefold level that lies clear of the other bands, so no split-off energy is given.", "Spins at the valence edge: the band's two branches lie within 1 meV of each other. Near Γ they have no splitting that is linear in k, or one with a coefficient under 0.05 eV Å. The fit gives about 0.014, which is too small to be resolved here.", "Spins at the conduction edge: the band's two branches lie 1.3 meV apart. The edge lies 0.097 Å⁻¹ from the zone-boundary point k = (0.5, 0.5, 0), where time reversal makes them meet, and under 1 meV lower than the band there. Near that point they have no splitting that is linear in k, or one with a coefficient under 0.05 eV Å. The fit gives about 0.007, which is too small to be resolved here."]}, "run_times": {"this_property": ["r²SCAN+SOC single point with band energies (42 atoms, 16 k-points, with a search for the band edges over many further k-points): 8.2 min on 16 vCPUs (Intel Xeon)."]}}